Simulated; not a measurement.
{"formula": "TlSr2AtO6", "space_group": "R3", "property": "band gap", "method": {"name": "HSE06, without phonons or spin–orbit coupling, but for the values that name the coupling", "program": "dft", "known_error": "In our tests on ten halides of Tl or Pb, HSE06 without spin–orbit coupling missed the measured gap by 0.3 eV on average, either way."}, "notes": ["The change that spin–orbit coupling makes to the gap is from HSE06 made self-consistent with it.", "In our tests on five halides of Tl or Pb, HSE06's gap with the coupling was 0.4 to 1.0 eV narrower than the measured one.", "Coordinates of k are in the reciprocal axes of the conventional cell.", "The remaining notes are on the crystal's structure and ground state.", "Nearly all the compounds of At from which the hull is built are copies of like elements' compounds, so a missing competing phase is likelier than usual.", "Spin–orbit coupling, left out unless a result names it, is strong in At. In our r²SCAN tests it raised four astatides' formation energies by 0.2 eV per At atom, lowered KAtF₄'s by as much, and narrowed the astatides' gaps by up to 0.9 eV."], "values": {"band_gap_eV": 1.68, "gap_type": "indirect", "valence_top_at": "zone-boundary point k = (0, 0.5, 1)", "conduction_bottom_at": "zone-boundary point k = (0.5, 0, 0.5)", "least_direct_gap_eV": 2.51, "least_direct_gap_at": "zone-boundary point k = (0.5, 0, 0.5)", "band_gap_with_spin_orbit_eV": 1.38, "least_direct_gap_with_spin_orbit_eV": 2.24}, "structure": {"cell": {"a": 6.036, "c": 14.757}, "sites": [["Tl", "3a", 0, 0, 0], ["Sr", "3a", 0, 0, 0.2342], ["Sr", "3a", 0, 0, 0.7356], ["At", "3a", 0, 0, 0.5031], ["O", "9b", 0.0048, 0.4111, 0.7637], ["O", "9b", 0.027, 0.6065, 0.2606]], "relaxed_in": "r²SCAN", "starting_structure": "a guess, made by putting other elements into another crystal's structure, with its cell estimated from like compounds, by learned potentials and a fit to DFT's volumes"}, "ground_state": {"method": "r²SCAN", "program": "dft", "energy_above_hull_meV_per_atom": 0, "band_gap_eV": 1.18, "band_gap_with_spin_orbit_eV": 0.94, "magnetic_order": "none"}, "run_times": {"this_property": ["HSE06 single point with band energies, 2 runs (10 atoms, bands at 3 k-points): 20 s (3×3×3 k-mesh) and 63 s (98 k-points) on 16 vCPUs.", "HSE06+SOC single point with band energies (10 atoms, 3×3×3 k-mesh, bands at 3 k-points): 2.3 min on 16 vCPUs (Intel Xeon).", "Together these used 59 vCPU-minutes."]}}